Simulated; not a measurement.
{"formula": "Al2SbTe4", "space_group": "P4/nnc", "property": "electric field gradients and quadrupole couplings", "method": {"name": "r²SCAN+rVV10", "program": "dft", "known_error": "In our tests on 74 crystals, 83 quadrupole couplings of various elements lay typically 10% from the measured ones, and within 25% four times in five, though small ones can be far off."}, "notes": ["The gradients are for atoms at rest. Vzz is the tensor's principal value of largest size. A coupling is the size of eQVzz/h, for the isotope's tabulated quadrupole moment Q (Stone, IAEA, INDC(NDS)-0833, 2021). A site's number counts its element's sites in the structure's order.", "Spin–orbit coupling is left out, which can move the gradients at and beside Sb and Te. In our tests it moved some heavy elements' by next to nothing, and Bi's in Bi₂Se₃ by over half.", "The remaining notes are on the crystal's structure and ground state.", "The gap in r²SCAN+rVV10 is typically 20 to 30% too narrow, by our tests.", "With spin–orbit coupling a gap in r²SCAN+rVV10 is usually too narrow, so it needn't be nearer the real one than the gap without."], "caution": "The crystal's structure or ground state is in some doubt; see the notes after the results.", "structure": {"origin_choice": 2, "cell": {"a": 8.251, "c": 13.452}, "sites": [["Al", "4c", 0.25, 0.75, 0.75], ["Al", "4d", 0.25, 0.75, 0], ["Sb", "4e", 0.25, 0.25, 0.1367], ["Te", "16k", 0.0709, 0.5815, 0.1259]], "relaxed_in": "r²SCAN+rVV10", "starting_structure": "a guess, made by putting other elements into another crystal's structure, and relaxing or resizing it with learned potentials"}, "values": {"sites": {"Al1": {"Vzz_1e21_V_per_m2": -0.184, "asymmetry": 0.63, "isotope": "27Al", "quadrupole_coupling_size_MHz": 0.653, "highest_NQR_line_MHz": 0.184}, "Al2": {"Vzz_1e21_V_per_m2": -0.24, "asymmetry": 0.0, "isotope": "27Al", "quadrupole_coupling_size_MHz": 0.853, "highest_NQR_line_MHz": 0.256}, "Sb": {"Vzz_1e21_V_per_m2": -23.9, "asymmetry": 0.0, "Vzz_axis": "along c (towards a neighbouring Sb)", "isotope": "121Sb", "quadrupole_coupling_size_MHz": 314, "highest_NQR_line_MHz": 94.2}, "Te": {"Vzz_1e21_V_per_m2": -12.8, "asymmetry": 0.4}}}, "ground_state": {"method": "r²SCAN+rVV10", "program": "dft", "energy_above_hull_meV_per_atom": 0, "magnetic_order": "none"}, "notes_on_the_results": {"notes": ["By Löwdin's projections, Sb's p orbital along the axis of Vzz holds 1.06 electrons, and the two across it 0.86 each on average. These counts move charge from anions to cations, so they compare only between sites with like neighbours, and to about 0.03 electron. In our tests an imbalance of under 0.2 electron followed the gradient poorly.", "The remaining notes are on the crystal's structure and ground state.", "The ground state's band edges weren't searched for again with spin–orbit coupling, so its gap with that may be too wide."]}, "run_times": {"this_property": ["r²SCAN+rVV10 single point with electric field gradients (28 atoms, 75 k-points): 19 s on 16 vCPUs (AMD EPYC).", "r²SCAN+rVV10 single point (28 atoms, 75 k-points): 28 s on 16 vCPUs (AMD EPYC).", "Together these used 13 vCPU-minutes."]}}